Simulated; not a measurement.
{"material": "TaNi3", "space_group": "Pmmn (59)", "method": "Plane-wave PAW DFT in our DFT code, on a perfect, fully ordered crystal, which may really be disordered, or stable only at another pressure or temperature. The main method, r²SCAN, relaxed it at 0 K within its space group, and searched its primitive cell for a lower electronic or magnetic state. Its Fermi surface is in r²SCAN, PBEsol, LAK (the meta-GGA of Lebeda, Aschebrock and Kümmel), HSE06 and r²SCAN with spin–orbit coupling, all from that structure and any moments, with no further search. Spin–orbit coupling is left out unless it's named. The interpolated bands were cut into sheets at a row of energies, for a thermal mean at 295 K, and Chambers's formula was summed over the electrons' semiclassical orbits on them, without magnetic breakdown. Except in any section on phonons, the scattering isn't calculated. Every state is assumed to have either the same mean free path λ or the same relaxation time, whose size then cancels from the weak-field Hall coefficient.", "definitions": "The Hall tensor R is that of E = (R B) × J, and is negative for electrons. Its mean is a third of its trace. The Hall density is 1/|eR|, from that mean, and counts the carriers only for a single round pocket. ρλ is the resistivity times an equal path, and its mean is that of the mean conductivity. The Hall mobility is the size of the mean R over the mean resistivity, so in an anisotropic metal it mixes directions. It's left out where the anisotropy is extreme, or puts it above the mobility for every choice of axes. The ballistic conductance is per area of the named plane. x lies along a, y in the plane of a and b, and z at right angles to both.", "tests": "Our tests, as shares of a Hall tensor's largest component (or of 0.5e-10 m³/C, if that is more), for assumed scattering: in the main method, finer meshes and sheets moved about 4,000 metals' tensors at 0 K by a median 0.3%, about one in 100 by over 10%, and the worst by 56%. Our own sum over the triangles stands in for the orbits where the usual sheets failed, where ρλ differs over tenfold between directions, or where the tensors at 0 and 295 K lie very far apart. In PBEsol, VASP with BoltzTraP2 repeated 131 cells of up to 8 atoms within a median 2.5% for equal paths and 5% for equal times, though a tenth were over about 20% off, and the worst 73%. The finer settings moved the mean transverse magnetoresistance at 100 T nm by a median 0.3% of itself and up to 20%, where it's over 0.001%. HSE06's k-mesh is twice as coarse as the others', and neither it nor the phonons' meshes were tested.", "lab_check": "Our Hall coefficients missed their lab check, which was fixed beforehand for equal paths. In 15 nonmagnetic compounds at room temperature, two of them silicides and none an aluminide, the main method's differed from the measured ones by a median 59%, with one sign wrong, and 5 of 14 elements' signs were wrong too. For equal times the compounds' differed by 57%, with no sign wrong. With the phonons' own scattering they differed by 39%, with no sign wrong, in the 14 that gave a value. Most of the measurements are of films or were read off figures, and three doubtful ones were left out. Other studies of three of our worst misses, which we looked for only afterwards, differ from those used by up to tenfold and lie nearer to ours, so these figures may overstate our errors up to twofold.", "series": ["The Ni–Ta system: Hall coefficients", "Crystals in Pmmn with 2+4 Ni and 2 X in the primitive cell: Hall coefficients"], "doubts": ["Some of these results are doubtful; see the notes after them."], "with_the_phonons'_scattering": {"method": "The linearised Boltzmann equation was solved at 295 K, at each functional's own 0 K lattice and without spin–orbit coupling, with harmonic phonons and their couplings from density-functional perturbation theory. It leaves out thermal expansion, anharmonicity, defects and all other scattering. The mean free path is ρλ over the resistivity, averaged over three axes.", "by_method": {"r²SCAN": {"Hall_coefficient_1e-10_m3_C": {"field along a": 7.07, "field along b": 2.64, "field along c": 2.57, "mean": 4.09}, "resistivity_uohm_cm": {"along a": 18.1, "along b": 16.6, "along c": 41.9, "mean": 21.5}, "mean_free_path_nm": 6.22, "Hall_mobility_cm2_V_s": 19.0, "cell_lengths_A": [4.207, 5.06, 4.506]}}, "the_resistivity's_lab_check": "This method missed its lab check. At room temperature the main method differed from the measured phonon-limited resistivities of 10 compounds by a factor of 1.6 on average (7 too low). Studies of one compound can differ by 70%. It differed from 16 less certain values, most of which include defects' resistance, by a factor of 1.9 on average (15 too low)."}, "Hall_coefficient_at_295_K_for_assumed_scattering_1e-10_m3_C": {"r²SCAN": {"equal_mean_free_paths": {"field along a": 2.89, "field along b": 0.553, "field along c": -0.033, "mean": 1.14}, "equal_relaxation_times": {"field along a": 7.37, "field along b": 2.7, "field along c": 2.41, "mean": 4.16}}, "PBEsol": {"equal_mean_free_paths": {"field along a": 2.59, "field along b": 1.18, "field along c": -0.134, "mean": 1.21}, "equal_relaxation_times": {"field along a": 7.33, "field along b": 3.06, "field along c": 2.23, "mean": 4.21}}, "LAK": {"equal_mean_free_paths": {"field along a": 3.29, "field along b": -0.252, "field along c": 0.097, "mean": 1.04}, "equal_relaxation_times": {"field along a": 7.27, "field along b": 1.97, "field along c": 2.41, "mean": 3.88}}, "HSE06": {"equal_mean_free_paths": {"field along a": 2.49, "field along b": -0.369, "field along c": 0.147, "mean": 0.757}, "equal_relaxation_times": {"field along a": 5.8, "field along b": 1.4, "field along c": 1.79, "mean": 3.0}}, "r²SCAN with spin–orbit coupling": {"equal_mean_free_paths": {"field along a": 3.19, "field along b": -0.333, "field along c": 0.118, "mean": 0.992}, "equal_relaxation_times": {"field along a": 8.21, "field along b": 3.06, "field along c": 2.95, "mean": 4.74}}}, "its_mean_for_equal_paths": {"sign": "All 5 methods with a value have it positive, though they share that assumption.", "range_across_methods_1e-10_m3_C": 0.453, "as_percent_of_their_mean_size": 44.0}, "from_that_mean": {"r²SCAN": {"sign": "as of holes", "Hall_density_1e22_per_cm3": 5.5, "Hall_density_per_atom": 0.659, "Hall_mobility_for_each_nm_of_path_cm2_V_s": 0.84}, "PBEsol": {"sign": "as of holes", "Hall_density_1e22_per_cm3": 5.16, "Hall_density_per_atom": 0.619, "Hall_mobility_for_each_nm_of_path_cm2_V_s": 0.908}, "LAK": {"sign": "as of holes", "Hall_density_1e22_per_cm3": 5.97, "Hall_density_per_atom": 0.716, "Hall_mobility_for_each_nm_of_path_cm2_V_s": 0.757}, "HSE06": {"sign": "as of holes", "Hall_density_1e22_per_cm3": 8.25, "Hall_density_per_atom": 0.989, "Hall_mobility_for_each_nm_of_path_cm2_V_s": 0.553}, "r²SCAN with spin–orbit coupling": {"sign": "as of holes", "Hall_density_1e22_per_cm3": 6.29, "Hall_density_per_atom": 0.754, "Hall_mobility_for_each_nm_of_path_cm2_V_s": 0.696}}, "by_band_in_r²SCAN_for_equal_paths": {"about": "The bands near the Fermi level, upwards in energy, but for those with next to no part. Two that a screw axis sticks together on a face of the zone count as one.", "bands": [{"percent_of_the_conductivity": 4.9, "part_of_the_mean_Hall_coefficient_1e-10_m3_C": 0.864}, {"percent_of_the_conductivity": 86.0, "part_of_the_mean_Hall_coefficient_1e-10_m3_C": 1.85}, {"percent_of_the_conductivity": 9.1, "part_of_the_mean_Hall_coefficient_1e-10_m3_C": -1.58}]}, "magnetoresistance": {"about": "The rise of the resistivity in a field, in % and to no finer than 0.001, for equal paths. It depends only on the field times the path. A mean is over fields and currents along x, y and z. These values have no lab check.", "transverse_mean": {"r²SCAN": {"100 T nm": 0.97, "1000 T nm": 30.0}, "PBEsol": {"100 T nm": 1.0, "1000 T nm": 31.0}, "LAK": {"100 T nm": 0.89, "1000 T nm": 28.0}, "HSE06": {"100 T nm": 0.93, "1000 T nm": 30.0}, "r²SCAN with spin–orbit coupling": {"100 T nm": 1.0, "1000 T nm": 34.0}}, "longitudinal_mean": {"r²SCAN": {"100 T nm": 0.45, "1000 T nm": 9.2}, "PBEsol": {"100 T nm": 0.47, "1000 T nm": 9.7}, "LAK": {"100 T nm": 0.4, "1000 T nm": 8.5}, "HSE06": {"100 T nm": 0.45, "1000 T nm": 9.5}, "r²SCAN with spin–orbit coupling": {"100 T nm": 0.26, "1000 T nm": 5.7}}, "in_r²SCAN_at_100_T_nm": {"field along x": {"current along x": 0.41, "current along y": 0.37, "current along z": 0.97}, "field along y": {"current along x": 1.0, "current along y": 0.2, "current along z": 1.3}, "field along z": {"current along x": 1.6, "current along y": 0.55, "current along z": 0.72}}}, "Fermi_surface": {"r²SCAN": {"rho_lambda_1e-16_ohm_m2": {"along a": 12.0, "along b": 10.1, "along c": 25.0, "mean": 13.5}, "mean_speed_1e5_m_s": 3.53, "ballistic_conductance_1e15_S_m2": {"(001)": 0.339, "(100)": 0.607, "(010)": 0.684, "(110)": 0.6, "(101)": 0.532, "(011)": 0.538, "(111)": 0.544}}, "PBEsol": {"rho_lambda_1e-16_ohm_m2": {"along a": 11.8, "along b": 10.1, "along c": 23.9, "mean": 13.3}, "mean_speed_1e5_m_s": 3.39, "ballistic_conductance_1e15_S_m2": {"(001)": 0.352, "(100)": 0.614, "(010)": 0.688, "(110)": 0.608, "(101)": 0.541, "(011)": 0.544, "(111)": 0.553}}, "LAK": {"rho_lambda_1e-16_ohm_m2": {"along a": 12.3, "along b": 10.3, "along c": 25.9, "mean": 13.8}, "mean_speed_1e5_m_s": 3.43, "ballistic_conductance_1e15_S_m2": {"(001)": 0.324, "(100)": 0.591, "(010)": 0.674, "(110)": 0.587, "(101)": 0.52, "(011)": 0.53, "(111)": 0.532}}, "HSE06": {"rho_lambda_1e-16_ohm_m2": {"along a": 12.2, "along b": 9.98, "along c": 26.8, "mean": 13.7}, "mean_speed_1e5_m_s": 5.06, "ballistic_conductance_1e15_S_m2": {"(001)": 0.324, "(100)": 0.611, "(010)": 0.691, "(110)": 0.592, "(101)": 0.516, "(011)": 0.536, "(111)": 0.533}}, "r²SCAN with spin–orbit coupling": {"rho_lambda_1e-16_ohm_m2": {"along a": 13.1, "along b": 10.4, "along c": 26.4, "mean": 14.2}, "mean_speed_1e5_m_s": 3.41, "ballistic_conductance_1e15_S_m2": {"(001)": 0.318, "(100)": 0.559, "(010)": 0.659, "(110)": 0.57, "(101)": 0.497, "(011)": 0.515, "(111)": 0.517}}}, "at_0_K": {"Hall_coefficient_1e-10_m3_C": {"r²SCAN": {"equal_mean_free_paths": {"field along a": 3.36, "field along b": 1.03, "field along c": -0.158, "mean": 1.41}, "equal_relaxation_times": {"field along a": 7.79, "field along b": 3.34, "field along c": 2.46, "mean": 4.53}}}, "largest_change_of_a_component_with_finer_meshes_and_sheets_in_r²SCAN": {"equal_mean_free_paths": {"1e-10_m3_C": 0.002, "percent_of_the_largest_component": 0.1}, "equal_relaxation_times": {"1e-10_m3_C": 0.008, "percent_of_the_largest_component": 0.1}}}, "copper_calculated_likewise": {"Hall_coefficient_at_295_K_1e-10_m3_C": {"with_the_phonons'_scattering": {"r²SCAN": -0.399, "PBEsol": -0.389, "RPBE": -0.477}, "equal_mean_free_paths": {"r²SCAN": -0.357, "PBEsol": -0.358, "LAK": -0.35, "HSE06": -0.375}, "equal_relaxation_times": {"r²SCAN": -0.452, "PBEsol": -0.453, "LAK": -0.444, "HSE06": -0.472}}, "transverse_magnetoresistance_at_100_T_nm_percent": {"r²SCAN": 0.027, "PBEsol": 0.027, "LAK": 0.027, "HSE06": 0.028}}, "structure_in_r²SCAN": {"conventional_cell": {"lengths_A": [4.207, 5.0601, 4.506], "angles_deg": [90.0, 90.0, 90.0]}, "primitive_vectors_A": [[4.207, 0.0, 0.0], [0.0, 5.0601, 0.0], [0.0, 0.0, 4.506]], "fractional_sites": [["Ta", 0.0, 0.0, 0.1505], ["Ta", 0.5, 0.5, 0.8495], ["Ni", 0.0, 0.5, 0.1816], ["Ni", 0.5, 0.0, 0.8184], ["Ni", 0.0, 0.7506, 0.6582], ["Ni", 0.0, 0.2494, 0.6582], ["Ni", 0.5, 0.2506, 0.3418], ["Ni", 0.5, 0.7494, 0.3418]]}, "notes_on_the_results": {"doubts": ["In HSE06 the program warned of a possible lower state, with a gap or unpaired spins, though true metals can get that warning too. None was searched for.", "In r²SCAN its ρλ differs 2.5-fold between directions, so a polycrystal's Hall coefficient can lie far from this mean."]}, "run_times": ["r²SCAN relaxation of the crystal, with a search for lower electronic states, in our DFT code (8 atoms): 238 s on 32 vCPUs (AMD EPYC 9755).", "r²SCAN Fermi sheets at 295 K, with their orbits in a magnetic field, in our DFT code (8 atoms): 287 s on 16 vCPUs (Intel Xeon).", "r²SCAN Fermi sheets at 0 K, with their orbits in a magnetic field, in our DFT code, 2 runs (8 atoms): 41 to 162 s each on 16 vCPUs (Intel Xeon).", "PBEsol Fermi sheets at 295 K, with their orbits in a magnetic field, in our DFT code (8 atoms): 112 s on 16 vCPUs (AMD EPYC).", "LAK Fermi sheets at 295 K, with their orbits in a magnetic field, in our DFT code (8 atoms): 133 s on 16 vCPUs (Intel Xeon).", "HSE06 Fermi sheets at 295 K, with their orbits in a magnetic field, in our DFT code (8 atoms): 305 s on 16 vCPUs (Intel Xeon).", "r²SCAN with spin–orbit coupling Fermi sheets at 295 K, with their orbits in a magnetic field, in our DFT code (8 atoms): 245 s on 16 vCPUs (AMD EPYC).", "r²SCAN phonons and their Hall coefficient, in our DFT code (8 atoms): 5,896 s on 32 vCPUs (Intel Xeon)."]}